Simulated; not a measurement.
{"formula": "YPd3Ag2", "space_group": "Cmmm", "property": "relaxed structure and formation energy", "method": {"name": "r²SCAN", "program": "dft", "known_error": "On alloys and other crystals with few anions or none in our tests, it missed measured formation enthalpies by 0.05 eV per atom and volumes by 1.5% on average. Its competing phases and elements may have used any of our builds. Put on one zero, their energies agreed within 0.13 meV per atom in nine of ten, but about one magnetic run in fifty ended in another state."}, "notes": ["A learned potential took the relaxation's first steps, and DFT finished it. No distortion of lower symmetry was looked for, except any that an order of spins or orbitals brings, so the crystal may be unstable against one.", "The hull is built from a list of measured and predicted phases of these elements, in the same method. Most of those were relaxed by a learned potential and then loosely by DFT, which in a few left the potential's cell as it was.", "In our tests the cohesive energies of 22 transition metals missed by 0.4 eV per atom on average, and a compound carries its elements' errors in proportion.", "The states at the Fermi level are averaged over about 0.1 eV.", "A label such as Pd1 counts that element's sites, in the structure's order.", "The formation energy is relative to hcp Y (ferromagnetic in r²SCAN, unlike the real metal; the moments lower that metal by about 40 meV per Y atom), fcc Pd (ferromagnetic in r²SCAN, unlike the real metal; the moments lower that metal by about 10 meV per Pd atom) and fcc Ag.", "Our list of phases has no other structure of this formula, so none was compared."], "structure": {"cell": {"a": 4.188, "b": 12.624, "c": 3.927}, "sites": [["Y", "2a", 0, 0, 0], ["Pd", "2c", 0.5, 0, 0.5], ["Pd", "4j", 0, 0.1688, 0.5], ["Ag", "4i", 0, 0.329, 0]], "relaxed_in": "r²SCAN", "before_relaxation": {"source": "a calculated one from the Alexandria database", "space_group": "Cmmm", "cell": {"a": 4.247, "b": 12.798, "c": 3.938}, "sites": [["Y", "2a", 0, 0, 0], ["Pd", "2c", 0.5, 0, 0.5], ["Pd", "4j", 0, 0.1685, 0.5], ["Ag", "4i", 0, 0.3295, 0]]}}, "values": {"formation_energy_eV_per_atom": -0.516, "energy_above_hull_meV_per_atom": 72, "cohesive_energy_eV_per_atom": 4.21, "band_gap_eV": 0.0, "states_at_fermi_level_per_eV_per_atom": 0.27, "unenhanced_sommerfeld_coefficient_mJ_per_K2_per_mol_of_atoms": 0.64, "density_g_per_cm3": 9.98, "volume_Å3_per_atom": 17.3, "magnetic_order": "none", "dimensions_of_bonding": 3, "is_polar": false, "nearest_neighbours_Å": {"Pd–Ag": 2.82, "Y–Pd": 2.87}, "neighbours": {"Y": "8 Pd (4 at 2.87 and 4 at 2.90 Å) and 4 Ag at 3.01 Å [cuboctahedron]", "Pd1": "4 Y at 2.87 Å, 4 Ag at 2.92 Å and 4 Pd at 2.99 Å [cuboctahedron]", "Pd2": "6 Ag (2 at 2.82 and 4 at 2.87 Å), 2 Y at 2.90 Å and 4 Pd (2 at 2.93 and 2 at 2.99 Å) [cuboctahedron]", "Ag": "8 Pd (2 at 2.82, 4 at 2.87 and 2 at 2.92 Å), 2 Ag at 2.89 Å and 2 Y at 3.01 Å [cuboctahedron]"}, "shortest_distances_of_other_pairs_Å": {"Y–Y": 3.93}, "lowest_mixture_of_other_formulas": [{"formula": "YPd3", "space_group": "Pm-3m", "share_of_atoms": 0.667, "formation_energy_eV_per_atom": -0.883, "structure_is_from": "the Materials Project"}, {"formula": "Ag", "share_of_atoms": 0.333}], "energy_above_that_mixture_meV_per_atom": 72}, "notes_on_the_results": {"notes": ["No lower state came from starting with parallel spins."]}, "run_times": {"relaxation_and_ground_state": ["The learned potential PET-MAD, first guess at the structure, which DFT may not use (6 atoms): 20 s on 4 vCPUs (Intel Xeon).", "r²SCAN single point, 5 runs (6 atoms): from 10 s (120 k-points, spin-polarised) to 23 s (288 k-points, spin-polarised, light settings) on 4 vCPUs (Intel Xeon), summing to 78 s.", "r²SCAN relaxation (6 atoms, 378 k-points, 5 steps): 32 s on 4 vCPUs (Intel Xeon).", "r²SCAN single point with band energies (6 atoms, 400 k-points, bands at 351 k-points): 7 s on 16 vCPUs (AMD EPYC).", "Together these used 11 vCPU-minutes."]}}